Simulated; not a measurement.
{"reaction": "La(NiPr2)3 → La(NHiPr)(NiPr2)2 + propene", "what": "Loss of an alkene from NiPr2 in tris(diisopropylamido)lanthanum, in the gas", "ligands": {"NiPr2": "diisopropylamido", "NHiPr": "isopropylamido"}, "about": "Each species is calculated as one uncharged molecule in vacuum, in its lowest form found, whatever its form in a real solid, liquid or vapour. Molecules are chosen to fill series, and some have never been made.", "series": ["Loss of an alkene from NiPr2 in M(NiPr2)3, in the gas", "Loss of an alkene from X in LaX3, in the gas"], "method": {"program": "The DFT code, in Gaussian basis sets, with all electrons and scalar relativity (X2C).", "structures": "Shapes, conformers and spins were searched with the learned potential OrbMol-v2. The lowest few of each spin were then relaxed in PBE0-D3(BJ), which also gave the harmonic vibrations. That used x2c-TZVPPall on C and H, and the energies' basis on other atoms.", "energies": "Single points on those structures, each with a search for lower electronic states, in x2c-TZVPPall (quadruple zeta from K on) with added diffuse functions, and with no counterpoise correction. Open shells are unrestricted, and so is a singlet where that lowers it. Each species has the spin that is lowest in ωB97M-V, which is the main method. ωB97M(2) is a double hybrid.", "thermal_terms": "An ideal gas at 1 bar, of rigid rotors with PBE0-D3(BJ)'s unscaled harmonic vibrations. The entropy of modes under about 100 cm⁻¹ is damped by Grimme's formula. Only one conformer counts, so entropies and free energies of floppy molecules are rough. All the methods share these terms, and the spin–orbit shift.", "charges_and_bond_orders": "Intrinsic charges and spin populations come from the DFT code's own form of intrinsic atomic orbitals, and bond orders are Wiberg–Mayer indices in similar orbitals.", "spin_orbit_coupling": "Its shift is that of self-consistent two-component PBE0, in a triple-zeta basis with spin–orbit core potentials on heavy atoms. A light degenerate radical has its first-order lowering instead, and a free F, Cl or Br atom has its hydride's shift plus that lowering (an atom's from the DFT code's built-in PBE atom)."}, "check_against_measurements": "This kind of step is unchecked, as the check had no such case. On 16 measured enthalpies of reductive elimination (of H2, CH4, SiH4 or a halogen, mostly from groups 13 and 14), ωB97M-V is off by a mean of 11 kJ/mol (3.7%), and passes the marks that were set beforehand.", "check_of_the_search": "Of 139 random reactions that were searched again, with 2.5 times the effort and other random starts, 0 of 263 species and 2 of 32 saddles came out over 4 kJ/mol lower. The largest fall in a barrier was 41 kJ/mol (13%). The reaction enthalpies moved by a mean of 0.1 kJ/mol (0.04%). That leaves out 1 whose repeat hadn't ended.", "products_less_reactants": {"enthalpy_at_298_K_kJ_per_mol": {"ωB97M-V": 82.1, "PBE0-D3(BJ)": 87.6, "r²SCAN-D4": 81.2, "ωB97M(2)": 82.2}, "agreement": "The 4 values agree on its sign. They span 6 kJ/mol, or 8% of ωB97M-V's.", "its_parts_kJ_per_mol": {"ωB97M-V electronic energy": 89.3, "spin–orbit shift": 0.0, "PBE0-D3(BJ) zero-point energy": -9.3, "heating to 298 K": 2.1}, "PBE0-D3(BJ)_entropy_at_298_K_J_per_mol_K": 196, "ωB97M-V_Gibbs_energy_at_1_bar_kJ_per_mol": {"298 K": 24, "500 K": -18, "700 K": -59}, "D3(BJ)_dispersion's_part_of_PBE0's_value_kJ_per_mol": 25.2}, "barrier": {"path": "One step, in the reactant's spin, in which a hydrogen moves from the alkyl group's second carbon to the ligand's donor atom, whose bond to that group breaks. No other mechanism was searched, and one may be faster.", "no_result": "In 32 tries the learned potential OrbMol-v2 found no saddle point that joins these reactants and products. That doesn't show that there is none."}, "species": [{"species": "La(NiPr2)3", "name": "tris(diisopropylamido)lanthanum", "formula": "C18H42LaN3", "spin": "singlet", "starts_relaxed": {"by the learned potential": 48, "by DFT, until clearly higher": 1}, "in_PBE0-D3(BJ)": {"bonds_to_the_centre": [{"ligand": "NiPr2", "count": 3, "distances_Å": {"La–N": 2.326}, "bond_order": 0.83, "relaxed_force_constant_N_per_m": 155, "ligand's_intrinsic_charge_e": -0.36}], "angles_degrees": {"N–La–N": [120]}, "centre's_charge_e": {"intrinsic": 1.09, "Bader": 2.05}, "dipole_moment_D": 0.03, "highest_filled_level_eV": -5.06, "orbital_gap_eV": 4.6, "zero_point_energy_kJ_per_mol": 1518.5, "entropy_at_298_K_J_per_mol_K": 812, "strongest_harmonic_infrared_bands_[cm⁻¹,km/mol]": [[1204, 225], [2920, 284], [2987, 186], [3035, 178], [3120, 391]], "atoms_Å": "La 0.000 0.000 0.000; C 0.433 4.394 -0.194; C 0.985 3.079 -0.740; C 0.086 2.582 -1.867; N 1.089 2.039 0.253; C 1.896 2.328 1.414; C 1.919 1.090 2.303; C 3.328 2.736 1.080; H 1.079 4.810 0.580; H 0.342 5.141 -0.987; H -0.556 4.232 0.245; H 1.966 3.302 -1.195; H 0.456 1.648 -2.308; H 0.015 3.309 -2.677; H -0.939 2.426 -1.501; H 1.458 3.143 2.017; H 0.911 0.767 2.591; H 2.431 0.261 1.793; H 2.468 1.268 3.229; H 3.910 2.901 1.990; H 3.816 1.950 0.495; H 3.360 3.656 0.495; C -2.577 -2.981 1.776; C -1.359 -2.139 2.150; C -0.095 -2.794 1.603; N -1.419 -0.780 1.668; C -2.411 0.070 2.283; C -2.519 1.357 1.474; C -2.117 0.406 3.744; H -2.510 -3.987 2.200; H -2.655 -3.072 0.689; H -3.501 -2.531 2.142; H -1.274 -2.161 3.250; H 0.006 -3.826 1.942; H 0.801 -2.257 1.939; H -0.105 -2.827 0.505; H -3.406 -0.405 2.254; H -3.263 2.038 1.891; H -2.822 1.146 0.441; H -1.567 1.907 1.466; H -1.180 0.965 3.823; H -2.020 -0.497 4.349; H -2.915 1.012 4.181; C -0.651 -1.299 -4.195; C -0.753 -1.723 -2.732; C -2.047 -1.178 -2.139; N 0.348 -1.268 -1.918; C 1.672 -1.643 -2.348; C 2.679 -1.081 -1.352; C 1.870 -3.152 -2.473; H 0.233 -1.721 -4.677; H -0.584 -0.209 -4.266; H -1.526 -1.630 -4.760; H -0.837 -2.825 -2.718; H -2.068 -0.081 -2.209; H -2.181 -1.476 -1.092; H -2.922 -1.539 -2.681; H 1.918 -1.200 -3.330; H 2.550 -1.552 -0.367; H 3.706 -1.286 -1.657; H 2.590 0.007 -1.245; H 2.895 -3.390 -2.770; H 1.201 -3.585 -3.219; H 1.665 -3.638 -1.515"}}, {"species": "La(NHiPr)(NiPr2)2", "name": "bis(diisopropylamido)(isopropylamido)lanthanum", "formula": "C15H36LaN3", "spin": "singlet", "starts_relaxed": {"by the learned potential": 48, "by DFT, until clearly higher": 2}, "in_PBE0-D3(BJ)": {"bonds_to_the_centre": [{"ligand": "NHiPr", "count": 1, "distances_Å": {"La–N": 2.292}, "bond_order": 1.0, "relaxed_force_constant_N_per_m": 167, "ligand's_intrinsic_charge_e": -0.36}, {"ligand": "NiPr2", "count": 2, "distances_Å": {"La–N": 2.322}, "bond_order": 0.9, "relaxed_force_constant_N_per_m": 156, "ligand's_intrinsic_charge_e": -0.36}], "angles_degrees": {"N–La–N": [114, 118, 120]}, "centre's_charge_e": {"intrinsic": 1.08, "Bader": 2.03}, "dipole_moment_D": 1.33, "highest_filled_level_eV": -5.16, "orbital_gap_eV": 4.37, "zero_point_energy_kJ_per_mol": 1299.9, "entropy_at_298_K_J_per_mol_K": 744, "strongest_harmonic_infrared_bands_[cm⁻¹,km/mol]": [[1195, 133], [1208, 176], [2917, 144], [3106, 160], [3122, 227]], "atoms_Å": "La 0.000 0.000 0.000; C -1.986 1.984 -3.286; C -0.744 2.286 -2.453; C 0.487 1.662 -3.093; N -0.870 1.822 -1.085; H -1.902 2.387 -4.300; H -2.875 2.416 -2.822; H -2.137 0.903 -3.357; H -0.598 3.378 -2.468; H 1.394 1.964 -2.561; H 0.423 0.568 -3.073; H 0.596 1.970 -4.134; H -1.593 2.364 -0.621; C -1.372 0.829 4.087; C -1.846 0.126 2.815; C -2.497 1.148 1.896; N -0.785 -0.563 2.112; C -0.300 -1.745 2.797; C 1.054 -2.157 2.235; C -1.263 -2.930 2.723; H -2.206 1.305 4.608; H -0.638 1.599 3.834; H -0.902 0.135 4.785; H -2.637 -0.584 3.111; H -3.329 1.652 2.390; H -2.887 0.683 0.986; H -1.780 1.929 1.615; H -0.142 -1.523 3.864; H 1.450 -3.031 2.756; H 1.786 -1.349 2.346; H 0.981 -2.433 1.175; H -1.355 -3.278 1.690; H -2.259 -2.658 3.076; H -0.912 -3.766 3.332; C -0.510 -2.624 -3.462; C -0.441 -2.588 -1.938; C -1.777 -2.105 -1.382; N 0.598 -1.730 -1.421; C 1.945 -1.998 -1.851; C 2.864 -0.964 -1.209; C 2.438 -3.404 -1.515; H 0.413 -3.008 -3.899; H -0.676 -1.618 -3.858; H -1.327 -3.266 -3.801; H -0.312 -3.630 -1.594; H -2.001 -1.087 -1.733; H -1.796 -2.126 -0.284; H -2.604 -2.734 -1.713; H 2.050 -1.872 -2.943; H 2.850 -1.059 -0.115; H 3.902 -1.095 -1.517; H 2.579 0.055 -1.497; H 3.466 -3.551 -1.855; H 1.820 -4.166 -1.992; H 2.403 -3.573 -0.435"}}, {"species": "propene", "name": "propene", "formula": "C3H6", "smiles": "C=CC", "spin": "singlet"}], "run_times": ["search over shapes, conformers and spins, with the learned potential OrbMol-v2, 3 runs (9 to 64 atoms): 18 to 1,109 s each on 4 vCPUs (AMD EPYC).", "PBE0-D3(BJ) relaxations and vibrations, in the DFT code, 2 runs (55 to 64 atoms): 1,475 to 1,716 s each on 32 vCPUs (Intel Xeon).", "single points in four functionals, with PBE0's charges and bond orders, in the DFT code, 2 runs (55 to 64 atoms): 617 to 753 s each on 32 vCPUs (AMD EPYC, Intel Xeon).", "PBE0-D3(BJ) relaxations and vibrations, in the DFT code (9 atoms): 12 s on 4 vCPUs (AMD EPYC).", "single points in four functionals, with PBE0's charges and bond orders, in the DFT code (9 atoms): 27 s on 4 vCPUs (AMD EPYC).", "PBE0 single points without and with spin–orbit coupling, in the DFT code (64 atoms): 87 s on 32 vCPUs (AMD EPYC).", "PBE0 single points without and with spin–orbit coupling, in the DFT code (55 atoms): 72 s on 16 vCPUs (AMD EPYC).", "PBE0 single points without and with spin–orbit coupling, in the DFT code (9 atoms): 4 s on 4 vCPUs (AMD EPYC).", "search for the saddle point, with the learned potential OrbMol-v2 (64 atoms): 3,931 s on 4 vCPUs (AMD EPYC)."]}